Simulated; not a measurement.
{"formula": "Ba6P2NBr3", "space_group": "C2/m", "property": "spin–orbit splittings at the band edges", "method": {"name": "r²SCAN with spin–orbit coupling", "program": "dft", "known_error": "In our tests on 11 semiconductors with no atom heavier than tellurium, r²SCAN's split-off energies were typically 5% under the measured ones (in Carrier and Wei, arXiv:cond-mat/0403409), while its gaps are usually too narrow, and its spin splittings have had only one test against measurement (Sakano et al., arXiv:1205.3005)."}, "notes": ["The bands, and so the gap, were made self-consistent with spin–orbit coupling, with no atom moved.", "The crystal has an inversion, which with time reversal keeps every level twofold, so no band's spins are split.", "Coordinates of k are in the reciprocal axes of the conventional cell.", "The remaining notes are on the crystal's structure and ground state.", "The gap in r²SCAN+rVV10 is typically 20 to 30% too narrow, by our tests."], "structure": {"cell": {"a": 7.765, "b": 13.457, "c": 8.258, "beta": 108.42}, "sites": [["Ba", "4i", 0.2348, 0, 0.7975], ["Ba", "8j", 0.2204, 0.1523, 0.2037], ["P", "4g", 0, 0.3337, 0], ["N", "2a", 0, 0, 0], ["Br", "2d", 0, 0.5, 0.5], ["Br", "4h", 0, 0.1719, 0.5]], "relaxed_in": "r²SCAN+rVV10", "starting_structure": "a calculated one from the Alexandria database"}, "values": {"r²SCAN_gap_without_the_coupling_eV": 1.46, "r²SCAN_gap_with_the_coupling_eV": 1.44, "valence_top_at": "zone-boundary point k = (0, 1, 0)", "conduction_bottom_at": "zone-boundary point k = (0, 1, 0)", "valence_spin_splitting_meV": 0, "valence_spin_splitting_coefficient_α_eV_Å": 0, "conduction_spin_splitting_meV": 0, "conduction_spin_splitting_coefficient_α_eV_Å": 0}, "ground_state": {"method": "r²SCAN+rVV10", "program": "dft", "energy_above_hull_meV_per_atom": 25, "magnetic_order": "none"}, "notes_on_the_results": {"notes": ["Without the coupling, neither edge is a threefold level that lies clear of the other bands, so no split-off energy is given."]}, "run_times": {"this_property": ["r²SCAN single point, 2 runs (12 atoms): 11 s (3×3×3 k-mesh) and 21 s (100 k-points) on 4 vCPUs.", "r²SCAN single point with band energies, 2 runs (12 atoms, 3×3×3 k-mesh): 9 s (bands at 52 k-points) and 13 s (bands at 82 k-points) on 16 vCPUs (Intel Xeon).", "r²SCAN single point with band energies (12 atoms, 3×3×3 k-mesh, bands at 15 k-points): 19 s on 4 vCPUs (Intel Xeon).", "r²SCAN+SOC single point with band energies (12 atoms, 3×3×3 k-mesh, with a search for the band edges over many further k-points): 8 s on 16 vCPUs (AMD EPYC).", "Together these used 11 vCPU-minutes."]}}